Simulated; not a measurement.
{"formula": "AgGaS2", "space_group": "I-42d", "property": "surface energy and band edges", "of": {"face": "(1 0 1)", "terminations": ["Ag, with S at 0.63 Å beneath it as cut", "S, with Ga at 0.43 Å beneath it as cut"]}, "method": {"name": "r²SCAN on a slab, with HSE06 for the band edges that are marked so", "program": "dft", "known_error": "In our tests on ten faces, ionisation energies were on average 0.4 eV off in HSE06 and 0.8 in r²SCAN, and up to 1.1 and 1.7 too low (MgO), and seven faces' affinities 0.3 and 0.4 eV off on average, and up to 0.9 and 1.2; the surface energy is untested."}, "notes": ["The cut breaks 8.8 Ag–S (2.56 Å) and 2.9 Ga–S (2.29 Å) bonds per nm², for the two new faces together.", "The slab's two sides differ, so its energy and stress are their means, and any pair of numbers is in the order of the terminations.", "The slab is bare and stoichiometric. A learned potential (PET-OMat) chose its cut and starting positions, from which r²SCAN relaxed it, with its middle held. A reconstruction may have been missed.", "The remaining notes are on the crystal's structure and ground state.", "r²SCAN puts Cu's and Ag's filled d levels too high, so such a compound's gap is typically 0.6 to 1.1 eV too narrow, and can close."], "structure": {"cell": {"a": 5.756, "c": 10.391}, "sites": [["Ag", "4a", 0, 0, 0], ["Ga", "4b", 0, 0, 0.5], ["S", "8d", 0.2893, 0.25, 0.125]], "relaxed_in": "r²SCAN", "starting_structure": "a measured one from the Crystallography Open Database", "slab": {"atoms": 32, "thickness_A": 20.1, "surface_cell": {"a": 5.76, "b": 6.6, "gamma": 115.9}}}, "values": {"mean_surface_energy_J_per_m2": 0.47, "ionisation_energy_eV": [5.76, 6.13], "electron_affinity_eV": [4.19, 4.56], "ionisation_energy_hse06_eV": [6.2, 6.59], "electron_affinity_hse06_eV": [3.95, 4.34], "mean_tensile_surface_stress_averaged_over_directions_N_per_m": -0.1, "outer_atoms_move_out_from_slab_middle_A": [{"Ag": -0.79}, {"S": -0.07}]}, "ground_state": {"method": "r²SCAN", "program": "dft", "energy_above_hull_meV_per_atom": 0, "magnetic_order": "none"}, "notes_on_the_results": {"notes": ["Relaxing forms new Ag–Ag bonds of 2.85 Å."]}, "run_times": {"this_property": ["The learned potential PET-OMat, first guess at the structure, which DFT may not use (8 atoms): 10 s on 4 vCPUs (AMD EPYC).", "The learned potential PET-OMat, screening and relaxations of candidate slabs, 3 runs (at most 128 atoms): from 42 s (1 face) to 3.9 min (13 faces) on 16 vCPUs (Intel Xeon), summing to 5.6 min.", "r²SCAN relaxation in a fixed cell, 6 runs (cell with vacuum): from 16 s (24 atoms, 9 k-points, 4 steps) to 77 s (72 atoms, 6 k-points, 6 steps) on 16 vCPUs, summing to 3.4 min.", "r²SCAN single point, 7 runs: from 8 s (8 atoms, 80 k-points) to 52 s (24 atoms, 16 k-points, cell with vacuum) on 4 vCPUs (AMD EPYC), summing to 2.8 min.", "r²SCAN single point, 6 runs (cell with vacuum): from 12 s (24 atoms, 16 k-points) to 53 s (72 atoms, 8 k-points) on 16 vCPUs (AMD EPYC), summing to 2.6 min.", "r²SCAN single point with band energies, 3 runs (cell with vacuum): from 51 s (32 atoms, 16 k-points, bands at 29 k-points) to 2.0 min (72 atoms, 8 k-points, bands at 18 k-points) on 16 vCPUs (AMD EPYC), summing to 3.7 min.", "r²SCAN single point with band energies (8 atoms, 75 k-points, bands at 1 k-point): 6 s on 4 vCPUs (AMD EPYC).", "HSE06 single point with band energies (8 atoms, 75 k-points, bands at 1 k-point): 16 s on 16 vCPUs (AMD EPYC).", "HSE06 single point, 3 runs (cell with vacuum): from 3.1 min (24 atoms, 4 k-points) to 33 min (48 atoms, 3 k-points) on 16 vCPUs (AMD EPYC), summing to 40 min.", "Together these used 15 vCPU-hours.", "These runs were for 3 cuts of its faces together."]}}